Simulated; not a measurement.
{"formula": "Cs2Sn2Sb2Te", "space_group": "C2/m", "property": "optical response and colour of a metal", "method": {"name": "r²SCAN+rVV10", "program": "dft", "known_error": "In our tests on 21 metals, its reflectance near 633 nm missed the measured one by 4 percentage points in the median, but by 19 to 28 in copper, TiN and AuAl₂, and in an earlier test by 38 in VN."}, "notes": ["The spectrum is that of independent particles, without local fields or spin–orbit coupling. The free electrons' damping isn't calculated, but taken as 0.1 eV. The transitions between bands are smeared by 0.1 eV, and their lifetimes, which would smooth peaks and dips, are left out.", "A reflectance is a flat surface's at normal incidence, and the colour is that of its mirror reflection in daylight. They and ε are means over polarisations. The film is free-standing and has that mean ε, and the sunlight is AM1.5G. The sphere is far smaller than the wavelength, and a value for a range is a mean over photon energy. The dip is the lowest clear local minimum from 390 to 750 nm, and its place is only rough.", "The lowest plasmon is taken as the first energy at which ε₁ rises through zero with an ε₂ under 2, or under 5 if that zero is sharp. The strongest peak of energy loss can lie far higher."], "structure": {"cell": {"a": 15.92, "b": 4.792, "c": 9.777, "beta": 124.87}, "sites": [["Cs", "4i", 0.4432, 0, 0.2297], ["Sn", "4i", 0.1986, 0, 0.326], ["Sb", "4i", 0.1753, 0, 0.6017], ["Te", "2a", 0, 0, 0]], "relaxed_in": "r²SCAN+rVV10", "starting_structure": "a calculated one from the Alexandria database"}, "values": {"unscreened_plasma_energy_of_free_electrons_eV": 2.16, "least_unscreened_plasma_energy_over_polarisations_eV": 0.73, "polarisation_of_plasmon_and_onset": "in the direction in which the crystal conducts best", "lowest_plasmon_eV": 2.01, "interband_onset_eV": null, "width_of_clear_window_above_plasmon_eV": 0.0, "reflectance_percent": {"450 nm": 30, "550 nm": 28, "633 nm": 33, "650 nm": 36}, "permittivity_at_633_nm": {"ε1": 5.5, "ε2": 4.9}, "dip_in_reflectance": {"wavelength_nm": 590, "reflectance_percent": 27}, "interband_ε2": {"0.5 eV": 7.9, "0.75 eV": 6.2, "1 eV": 7.9, "1.25 eV": 8.0, "1.5 eV": 9.0, "2 eV": 5.0, "3 eV": 7.6, "5 eV": 6.5}, "colour_CIELAB": {"L*": 61, "a*": 1, "b*": -3, "C*": 3}, "sunlight_absorbed_by_an_opaque_piece_percent": 66, "daylight_through_a_10_nm_film_percent": 55, "width_of_hyperbolic_range_eV": 0.18, "absorption_of_a_small_sphere_in_water_um2_per_um3": {"400 to 700 nm": 13, "700 to 1350 nm": 6.0}, "mean_interband_ε2_from_800_to_2500_nm": 7.7}, "ground_state": {"method": "r²SCAN+rVV10", "program": "dft", "energy_above_hull_meV_per_atom": 103, "magnetic_order": "none"}, "notes_on_the_results": {"notes": ["The free electrons' plasma energy is 2.16 eV (2.6 at 55° from c, 2.6 along b and 0.7 at 21° from a). The plasmon is given for light polarised in the direction in which the crystal conducts best. That polarisation's ε₁ first rises through zero at 0.65 eV, but with an ε₂ of 13 that is too damped to count as a plasmon. The lowest zero that is sharp, or has little loss, is the plasmon at 2.01 eV.", "Up to 8 eV, the mean ε₂ of the transitions between bands has local peaks of 8.9 at 1.2 eV and 11 at 3.3 eV. For light polarised in the direction in which the crystal conducts best, the ε₂ of the transitions between bands is already over 1 at 0.3 eV, the lowest energy that is looked at, so no onset is given. It is over 1 at the plasmon, so no clear window, in which it would stay under 1, opens there.", "At 633 nm, by axis, ε is −1.7 + 4.2i at 58° from c, 8.6 + 2.8i at 23° from a and 9.6 + 7.8i along b. Depending on the polarisation, the reflectance runs from 26 to 40%, a contrast of 14 points.", "Between 0.5 and 5 eV, a small sphere of it in water absorbs with its most prominent peak at 1.95 eV, where its cross-section for each volume is 18 μm² per μm³ and ε is −1.9 + 4.3i for the polarisation that absorbs most. By 5 eV that cross-section has risen further, to 86. The sphere's plasmon needs ε₁ near −3.5 and a small ε₂.", "From 0.3 eV, the lowest energy that is looked at, to 0.48 eV the crystal is hyperbolic: ε₁ is negative for one polarisation and positive for another, and in both larger in size than ε₂. The loss matters least at 0.30 eV, where ε is −50 + 34i along b and 4.0 + 2.5i at 21° from a. Its upper end is set by the negative ε₁, and just beyond it ε is −15 + 16i along b."]}, "run_times": {"this_property": ["r²SCAN+rVV10 single point with independent-particle optics (7 atoms, 225 k-points, 127 bands, k·p interpolation between the k-points): 79 s on 16 vCPUs (Intel Xeon)."]}}